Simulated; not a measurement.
{"formula": "ScCo3C", "space_group": "Pm-3m", "property": "dilute substitutional solute", "of": {"solute": "In"}, "method": {"name": "r²SCAN supercell, relaxed in a fixed cell and corrected for its strain", "program": "dft", "known_error": "In pure non-magnetic metals, plain r²SCAN missed 22 measured heats of solution by 0.13 eV on average and up to 0.5, 32 changes of volume by 0.6 Å³ and up to 3.8, with transition metals' the worst, and 18 bindings with a vacancy by 0.07 eV and up to 0.2, and all three heats at saturation were 0.3 to 0.7 eV too high; no compound was checked; no magnet was checked in this functional."}, "notes": ["One atom of In took the place of one of Sc or Co or C in a ferromagnetic supercell of 60 atoms that repeats every 9.4 Å, and the atoms were relaxed in the fixed cell. Each of three unlike sites was calculated.", "The remaining notes are on the crystal's structure and ground state.", "r²SCAN puts the magnetic metals Cr, Fe and Co too low in energy beside many of their compounds, so one that has been made can seem unstable, most of all where that element is among its competing phases.", "r²SCAN can give a metal moments that are too large, or that the real one lacks, and can choose the wrong order."], "structure": {"cell": {"a": 3.833}, "sites": [["Sc", "1a", 0, 0, 0], ["Co", "3c", 0, 0.5, 0.5], ["C", "1b", 0.5, 0.5, 0.5]], "relaxed_in": "r²SCAN", "starting_structure": "a calculated one from the Materials Project"}, "values": {"replaces": "Sc", "heat_of_solution_from_its_element_eV": 0.56, "chemical_potential_of_the_replaced_atom_for_that_heat_from_its_element_eV": -0.83, "heat_of_solution_at_saturation_eV": 1.7, "change_of_volume_Å3_per_solute_atom": -0.8}, "ground_state": {"method": "r²SCAN", "program": "dft", "energy_above_hull_meV_per_atom": 84, "magnetic_order": "ferromagnetic"}, "notes_on_the_results": {"notes": ["Its heat of solution on Sc is 0.56 eV, counted from tetragonal In (space group I4/mmm). By these energies the host lies above a mixture of other phases, and so can't grow in equilibrium. The conditions that those would set stand in for its growth, with a chemical potential, counted from the element at 0 K, of −0.83 eV for Sc. The heat would be 2.50 eV on Co and 4.66 eV on C. At saturation the heat on Sc is 1.70 eV, with chemical potentials, counted from the elements at 0 K, of −1.13 eV for In and −0.83 eV for Sc, in equilibrium with elemental Co, solid ScCo₂ from the Materials Project, solid Sc₃CoC₄ from the Materials Project and solid Sc₃InC from the Materials Project. The higher the heat at saturation, the less dissolves. The host lies 84 meV per atom above its competing phases of other formulas, and is taken as level with them for the chemical potentials, which is a convention: setting them by the host and some of those phases could move a heat by many times that much.", "With the In on Sc, relaxing moves the nearest atoms: 12 Co by under 0.01 Å. The In stays on the site, and as nearest neighbours has 12 Co at 2.71 Å. By the cell's stress and the host's bulk modulus, each atom of In would shrink the crystal by 0.8 Å³, or 7% of a mean atom's volume. The In has next to no moment. It changes the crystal's net moment by −0.25 μB.", "On Co the In would change the volume by +14.7 Å³, and has 2 C at 2.20 Å. On C it would change the volume by +32.2 Å³, and has 6 Co at 2.32 Å.", "No site between the atoms was calculated. Each cell was relaxed again after the In had been pushed 0.3 Å off its place, so that no symmetry could hold it. That gained no more than 0.02 eV. A lower form may still have been missed. Zero-point motion and the entropy of vibrations are left out."]}, "run_times": {"this_property": ["Choice of a supercell: 2 s on 16 vCPUs (AMD EPYC).", "r²SCAN single point, 3 runs (5 atoms, 2,592 k-points, spin-polarised): 81 to 93 s each on 4 vCPUs (Intel Xeon), summing to 4.5 min.", "r²SCAN single point, 3 runs (60 atoms, 6×6×6 k-mesh, spin-polarised): 7.0 to 14 min each on 16 vCPUs, summing to 28 min.", "r²SCAN relaxation in a fixed cell, 9 runs (60 atoms, 3×3×3 k-mesh, spin-polarised): from 69 s (4 steps) to 7.7 min (6 steps) on 16 vCPUs (Intel Xeon), summing to 32 min.", "Together these used 16 vCPU-hours.", "Its runs, timed or not, include those on the perfect crystal, but not any shared ones behind its elements' energies and its competing phases."]}}